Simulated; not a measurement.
{"material": "Pt₃Ga on GaN(0001)", "family": "contacts to nitride semiconductors", "design": {"semiconductor": "GaN", "face": "(0001)", "contact": "Pt3Ga"}, "name": "Pt₃Ga on GaN(0001)", "semiconductor": "GaN", "semiconductor_face": "(0001)", "contact": "Pt3Ga", "contact_structure": "relaxed from COD 1523390", "contact_space_group": "P4/mbm", "spin": "none, so any magnetic order is left out", "terminating_element": null, "segregated_element": null, "method": "Periodic cells of alternating semiconductor and contact, each with two interfaces and its own orientation of the contact, which takes the strain. The learned potential PET-MAD chose each cell's endings and arrangement. Our DFT code then relaxed all but the semiconductor's middle in r²SCAN (PAW, 480 eV). A barrier joins r²SCAN's Fermi level to the bulk's HSE06 band edges through the electrostatic potential in that middle, with spin–orbit coupling in the valence edge. It is the named face's, and the interface energy is the mean of that face's and the opposite one's. The interface energy is against the bulk semiconductor and the strained contact, whose strain energy is the learned potential's, at the chemical potentials given, which are in the middle of any range that is left free, and against the pure element for any added atoms. That with no reservoir has each cell at the potentials that favour it least, of those that the two crystals allow. A relaxation has settled once its forces are under 0.12 eV/Å and the next step promises under 0.03 eV, or once they are under 0.35 eV/Å and two steps have gained under 0.03 eV.", "check_against_measurements": {"summary": "This method failed its comparison with measurements on such contacts. Against published electron barriers of 13 contacts on GaN and AlN, it was 1.16 eV off (root mean square), though studies of n-type and p-type layers differ by more than that among themselves. Within one study, the difference between two contacts was 1.00 eV off, which is worse than the 0.42 eV of predicting none. AlGaN₂, BN, most compounds and interface energies are unchecked. That comparison came before the search was made to favour stoichiometric faces, and a rerun of most of its cases was still worse than predicting none. The calculated gaps of GaN and AlN are 3.15 and 5.61 eV, against a measured 3.43 (Liu et al., MRS Proceedings) and 6.02 (Physical Review B 82, 075208, 2010). So these values are this method's, and aren't known to be a real contact's.", "properties": {}}, "notes": ["with one cell, the barrier is that of the arrangement found, and another search could give a different one", "on this polar face the barrier is rough, as the potential's slope in the semiconductor's middle is followed in a straight line to the face", "every interface is clean and at 0 K; the search lets the outer 3 to 4 Å of each crystal mix, which for a reactive metal can take up most or all of the contact, as that may be only 11 Å thick", "the search is short and can miss the lowest arrangement, and the barriers have no image lowering or band bending", "the k-mesh is shifted to leave out the zone's centre, so states at a band's very edge aren't sampled; a negative barrier means that the Fermi level lies in the band, and its size is rough", "VASP supplied the band edges' small steps from the k-mesh to the true extrema, and the spin–orbit shift", "in choosing the cells, any more or less N than a stoichiometric face has was priced at whichever end of the semiconductor's range of chemical potentials favours it least", "the search could add or remove outer atoms, so the element that meets the contact needn't be the one that usually ends this face"], "electron_barrier_eV": 1.53, "hole_barrier_eV": 1.62, "hse06_band_gap_eV": 3.15, "interface_energy_J_per_m2": 0.79, "interface_energy_with_no_reservoir_J_per_m2": 1.19, "values_are": "means over the cells", "cells_without_a_result": 0, "barrier_standard_error_eV": 0.27, "barrier_standard_error_is": "from the 0.27 eV by which such a contact's cells usually scatter", "chemical_potentials_against_the_elements_eV": {"Ga": -0.65, "N": -0.65, "Pt": -0.42}, "cells": [{"contact_face": "(101)", "contact_strains_percent": [0.4, -0.7], "area_angstrom2": 52.8, "formula": "Ga64N48Pt36", "electron_barrier_eV": 1.53, "hole_barrier_eV": 1.62, "interface_energy_J_per_m2": 0.79, "rough_electron_barrier_at_the_opposite_face_eV": 2.1, "k_mesh": [6, 4, 1], "largest_force_eV_per_angstrom": 0.093, "relaxation_settled": true, "thickest_mixed_layer_angstrom": 0.0, "contact_atoms": 48, "contact_atoms_over_3.6_angstrom_from_the_semiconductors": 34, "structure_from_the_learned_potential": {"lattice_angstrom": [[0.0, 5.523, 0.0], [-9.565, 0.0, 0.0], [3.106, -1.823, 36.541]], "species": ["Pt", "Ga", "Pt", "Pt", "Pt", "Pt", "Ga", "Pt", "Ga", "Ga", "Pt", "Pt", "Pt", "Pt", "Pt", "Pt", "Ga", "Ga", "Ga", "Ga", "N", "N", "N", "N", "N", "N", "Ga", "Ga", "Ga", "Ga", "Ga", "Ga", "N", "N", "N", "N", "N", "N", "Ga", "Ga", "Ga", "Ga", "Ga", "Ga", "N", "N", "N", "N", "N", "N", "Ga", "Ga", "Ga", "Ga", "Ga", "Ga", "N", "N", "N", "N", "N", "N", "Ga", "Ga", "Ga", "Ga", "Ga", "Ga", "N", "N", "N", "N", "N", "N", "Ga", "Ga", "Ga", "Ga", "Ga", "Ga", "N", "N", "N", "N", "N", "N", "Ga", "Ga", "Ga", "Ga", "Ga", "Ga", "N", "N", "N", "N", "N", "N", "Ga", "Ga", "Ga", "Ga", "Ga", "Ga", "N", "N", "N", "N", "N", "N", "Ga", "Ga", "Ga", "Ga", "Ga", "Ga", "Pt", "Pt", "Pt", "Pt", "Pt", "Pt", "Ga", "Ga", "Pt", "Ga", "Ga", "Pt", "Pt", "Pt", "Pt", "Pt", "Pt", "Ga", "Pt", "Pt", "Pt", "Pt", "Ga", "Pt", "Pt", "Ga", "Pt", "Pt", "Pt", "Pt", "Ga", "Pt"], "cartesian_positions_angstrom": [[-5.788, 3.517, -14.42], [-3.095, 1.912, -14.267], [-7.939, 1.756, -14.245], [-0.702, 3.25, -14.226], [-3.218, 4.502, -14.209], [-0.857, 0.493, -14.196], [-8.065, 4.625, -14.178], [-5.324, 0.762, -14.077], [-1.564, 4.598, -12.074], [-6.446, 1.88, -12.084], [-4.227, 3.058, -11.901], [-6.352, 4.803, -11.871], [-1.601, 2.044, -11.839], [-8.636, 3.162, -11.842], [-8.912, 0.422, -11.83], [-3.767, 0.285, -11.789], [-3.201, 1.82, -9.964], [-7.949, 4.632, -9.966], [-4.779, 4.555, -9.958], [-0.013, 1.866, -9.94], [-7.965, 4.604, -8.094], [-3.19, 1.844, -8.09], [-4.78, 4.592, -8.088], [0.0, 1.846, -8.075], [-6.375, 1.838, -8.088], [-1.589, 4.602, -8.082], [-3.129, 5.491, -7.468], [-0.051, 5.489, -7.463], [-6.374, 0.063, -7.464], [-7.909, 2.733, -7.464], [-1.599, 2.828, -7.458], [-4.838, 2.723, -7.456], [-6.376, -0.009, -5.507], [-7.978, 2.767, -5.507], [-3.196, 0.004, -5.509], [-4.773, 2.766, -5.501], [0.011, 0.004, -5.506], [-1.595, 2.752, -5.503], [-7.969, 4.602, -4.869], [0.001, 1.841, -4.87], [-4.781, 4.603, -4.869], [-6.376, 1.842, -4.877], [-1.592, 4.603, -4.878], [-3.187, 1.839, -4.868], [-7.971, 4.602, -2.917], [0.0, 1.841, -2.917], [-4.783, 4.602, -2.917], [-6.377, 1.841, -2.917], [-1.594, 4.602, -2.917], [-3.188, 1.841, -2.917], [-6.377, 0.0, -2.277], [-7.971, 2.761, -2.277], [-3.188, 0.0, -2.277], [-4.783, 2.761, -2.277], [0.0, 0.0, -2.277], [-1.594, 2.761, -2.277], [-6.377, 0.0, -0.32], [-7.971, 2.761, -0.32], [-3.188, 0.0, -0.32], [-4.783, 2.761, -0.32], [0.0, 0.0, -0.32], [-1.594, 2.761, -0.32], [-7.971, 4.602, 0.32], [0.0, 1.841, 0.32], [-4.783, 4.602, 0.32], [-6.377, 1.841, 0.32], [-1.594, 4.602, 0.32], [-3.188, 1.841, 0.32], [-7.971, 4.602, 2.277], [0.0, 1.841, 2.277], [-4.783, 4.602, 2.277], [-6.377, 1.841, 2.277], [-1.594, 4.602, 2.277], [-3.188, 1.841, 2.277], [-6.377, 0.0, 2.917], [-7.971, 2.761, 2.917], [-3.188, 0.0, 2.917], [-4.783, 2.761, 2.917], [0.0, 0.0, 2.917], [-1.594, 2.761, 2.917], [-6.378, -0.0, 4.866], [-7.972, 2.761, 4.872], [-3.19, -0.001, 4.872], [-4.786, 2.761, 4.875], [-0.0, -0.0, 4.874], [-1.595, 2.76, 4.866], [-7.967, 4.603, 5.509], [-0.003, 1.844, 5.51], [-4.788, 4.605, 5.509], [-6.38, 1.835, 5.51], [-1.596, 4.598, 5.506], [-3.186, 1.842, 5.506], [-1.598, 4.593, 7.458], [-3.184, 1.844, 7.459], [-7.962, 4.604, 7.462], [-6.383, 1.829, 7.464], [-4.794, 4.608, 7.462], [-0.008, 1.847, 7.464], [-4.788, 2.76, 8.074], [-9.565, 5.52, 8.074], [-3.191, -0.0, 8.084], [-7.972, 2.764, 8.095], [-1.598, 2.762, 8.126], [-6.381, -0.001, 8.141], [-4.791, 2.759, 10.006], [-9.565, 5.517, 10.005], [-3.192, -0.002, 10.028], [-7.972, 2.765, 10.04], [-1.602, 2.762, 10.112], [-6.381, 5.521, 10.132], [-9.547, 1.816, 10.701], [-3.229, 1.831, 10.707], [-4.756, 4.573, 10.717], [-1.587, 4.638, 10.711], [-6.373, 1.875, 10.731], [-8.012, 4.593, 10.751], [-8.984, 1.503, 13.097], [-3.777, 1.434, 13.117], [-4.146, 4.21, 13.125], [-1.567, 5.274, 13.126], [-6.369, 2.5, 13.164], [-8.496, 4.264, 13.194], [-6.307, 5.464, 13.365], [-1.59, 2.75, 13.339], [-7.405, 1.079, 15.386], [-4.682, 2.712, 15.36], [-0.06, 5.44, 15.435], [-2.252, 1.29, 15.492], [-2.506, 4.056, 15.509], [-9.503, 2.879, 15.501], [-4.774, 0.118, 15.542], [-6.917, 3.853, 15.717], [-5.795, 1.755, 17.543], [-3.078, 0.045, 17.712], [-7.92, 5.48, 17.811], [-0.714, 1.414, 17.752], [-0.846, 4.182, 17.764], [-3.215, 2.7, 17.803], [-8.063, 2.842, 17.851], [-5.345, 4.487, 18.027], [-4.26, 1.055, 19.8], [-1.552, 2.712, 19.951], [-6.393, 2.833, 20.028], [-8.772, 1.375, 20.045], [-8.882, 4.136, 20.077], [-1.69, 5.586, 20.018], [-6.534, 5.503, 20.094], [-3.811, 3.801, 20.285]]}, "structure_relaxed_in_r2scan": {"lattice_angstrom": [[0.0, 5.523, 0.0], [-9.565, 0.0, 0.0], [3.128, -1.785, 36.521]], "species": ["Pt", "Ga", "Pt", "Pt", "Pt", "Pt", "Ga", "Pt", "Ga", "Ga", "Pt", "Pt", "Pt", "Pt", "Pt", "Pt", "Ga", "Ga", "Ga", "Ga", "N", "N", "N", "N", "N", "N", "Ga", "Ga", "Ga", "Ga", "Ga", "Ga", "N", "N", "N", "N", "N", "N", "Ga", "Ga", "Ga", "Ga", "Ga", "Ga", "N", "N", "N", "N", "N", "N", "Ga", "Ga", "Ga", "Ga", "Ga", "Ga", "N", "N", "N", "N", "N", "N", "Ga", "Ga", "Ga", "Ga", "Ga", "Ga", "N", "N", "N", "N", "N", "N", "Ga", "Ga", "Ga", "Ga", "Ga", "Ga", "N", "N", "N", "N", "N", "N", "Ga", "Ga", "Ga", "Ga", "Ga", "Ga", "N", "N", "N", "N", "N", "N", "Ga", "Ga", "Ga", "Ga", "Ga", "Ga", "N", "N", "N", "N", "N", "N", "Ga", "Ga", "Ga", "Ga", "Ga", "Ga", "Pt", "Pt", "Pt", "Pt", "Pt", "Pt", "Ga", "Ga", "Pt", "Ga", "Ga", "Pt", "Pt", "Pt", "Pt", "Pt", "Pt", "Ga", "Pt", "Pt", "Pt", "Pt", "Ga", "Pt", "Pt", "Ga", "Pt", "Pt", "Pt", "Pt", "Ga", "Pt"], "cartesian_positions_angstrom": [[-5.799, 3.528, -14.523], [-3.09, 1.924, -14.216], [-7.953, 1.781, -14.252], [-0.696, 3.277, -14.212], [-3.223, 4.542, -14.222], [-0.872, 0.516, -14.245], [-8.067, 4.639, -14.107], [-5.327, 0.792, -14.048], [-1.548, 4.583, -12.046], [-6.448, 1.864, -12.035], [-4.216, 3.048, -11.901], [-6.353, 4.745, -11.892], [-1.594, 1.985, -11.848], [-8.638, 3.159, -11.83], [-8.897, 0.424, -11.838], [-3.757, 0.272, -11.774], [-3.2, 1.831, -9.968], [-7.949, 4.634, -9.973], [-4.788, 4.55, -9.958], [-0.011, 1.87, -9.932], [-7.965, 4.609, -8.104], [-3.189, 1.847, -8.099], [-4.782, 4.593, -8.09], [-0.001, 1.846, -8.073], [-6.375, 1.841, -8.1], [-1.591, 4.603, -8.099], [-3.129, 5.49, -7.473], [-0.054, 5.488, -7.466], [-6.374, 0.067, -7.465], [-7.908, 2.734, -7.466], [-1.599, 2.832, -7.458], [-4.839, 2.722, -7.458], [-6.375, -0.009, -5.507], [-7.977, 2.767, -5.507], [-3.196, 0.004, -5.511], [-4.774, 2.764, -5.503], [0.01, 0.004, -5.506], [-1.596, 2.754, -5.502], [-7.969, 4.603, -4.87], [0.0, 1.842, -4.873], [-4.781, 4.603, -4.872], [-6.376, 1.841, -4.878], [-1.594, 4.605, -4.879], [-3.188, 1.84, -4.87], [-7.971, 4.602, -2.917], [0.0, 1.841, -2.917], [-4.783, 4.602, -2.917], [-6.377, 1.841, -2.917], [-1.594, 4.602, -2.917], [-3.188, 1.841, -2.917], [-6.377, 0.0, -2.277], [-7.971, 2.761, -2.277], [-3.188, 0.0, -2.277], [-4.783, 2.761, -2.277], [0.0, 0.0, -2.277], [-1.594, 2.761, -2.277], [-6.377, 0.0, -0.32], [-7.971, 2.761, -0.32], [-3.188, 0.0, -0.32], [-4.783, 2.761, -0.32], [0.0, 0.0, -0.32], [-1.594, 2.761, -0.32], [-7.971, 4.602, 0.32], [0.0, 1.841, 0.32], [-4.783, 4.602, 0.32], [-6.377, 1.841, 0.32], [-1.594, 4.602, 0.32], [-3.188, 1.841, 0.32], [-7.971, 4.602, 2.277], [0.0, 1.841, 2.277], [-4.783, 4.602, 2.277], [-6.377, 1.841, 2.277], [-1.594, 4.602, 2.277], [-3.188, 1.841, 2.277], [-6.377, 0.0, 2.917], [-7.971, 2.761, 2.917], [-3.188, 0.0, 2.917], [-4.783, 2.761, 2.917], [0.0, 0.0, 2.917], [-1.594, 2.761, 2.917], [-6.379, 0.002, 4.868], [-7.973, 2.763, 4.876], [-3.191, 0.002, 4.875], [-4.786, 2.763, 4.88], [-0.001, 0.002, 4.88], [-1.596, 2.763, 4.87], [-7.966, 4.605, 5.507], [-0.004, 1.848, 5.508], [-4.79, 4.609, 5.508], [-6.382, 1.837, 5.508], [-1.598, 4.601, 5.504], [-3.186, 1.844, 5.505], [-1.602, 4.599, 7.462], [-3.183, 1.847, 7.462], [-7.962, 4.609, 7.465], [-6.388, 1.834, 7.466], [-4.797, 4.616, 7.466], [-0.009, 1.855, 7.468], [-4.79, 2.764, 8.067], [-9.566, 5.524, 8.071], [-3.194, 0.004, 8.085], [-7.973, 2.769, 8.094], [-1.601, 2.768, 8.125], [-6.384, 0.005, 8.143], [-4.792, 2.767, 9.995], [-9.566, 5.526, 10.001], [-3.196, 0.007, 10.043], [-7.974, 2.775, 10.053], [-1.607, 2.774, 10.118], [-6.384, 5.531, 10.142], [-9.554, 1.828, 10.692], [-3.234, 1.845, 10.707], [-4.762, 4.577, 10.717], [-1.588, 4.65, 10.721], [-6.372, 1.888, 10.737], [-8.017, 4.604, 10.758], [-9.03, 1.485, 13.09], [-3.764, 1.439, 13.122], [-4.184, 4.178, 13.133], [-1.544, 5.259, 13.145], [-6.347, 2.492, 13.179], [-8.465, 4.287, 13.214], [-6.293, 5.464, 13.331], [-1.603, 2.743, 13.325], [-7.398, 1.036, 15.329], [-4.642, 2.696, 15.414], [-0.044, 5.419, 15.534], [-2.244, 1.276, 15.485], [-2.485, 4.045, 15.465], [-9.48, 2.824, 15.478], [-4.758, 0.077, 15.524], [-6.892, 3.822, 15.777], [-5.784, 1.734, 17.498], [-3.075, 0.027, 17.674], [-7.939, 5.539, 17.787], [-0.762, 1.421, 17.774], [-0.837, 4.18, 17.713], [-3.217, 2.759, 17.78], [-8.077, 2.81, 17.841], [-5.363, 4.498, 18.058], [-4.249, 1.05, 19.73], [-1.524, 2.734, 19.943], [-6.396, 2.799, 19.993], [-8.774, 1.351, 20.056], [-8.861, 4.11, 20.0], [-1.67, 5.524, 19.992], [-6.531, 5.516, 20.123], [-3.814, 3.8, 20.308]]}}], "notes_on_the_results": {"notes": ["the search could add or remove atoms at the chemical potentials given, as if from a reservoir, and the interface energy includes what that gained; had the two crystals been their only source, with pure elements left over, the same cells would give 1.19 J/m², or less if those elements reacted in turn"]}, "run_times": ["structure search with the learned potential PET-MAD (148 atoms): 496 s on 16 vCPUs (Intel Xeon).", "r²SCAN relaxation in our DFT code (148 atoms): 135 s on 16 vCPUs (AMD EPYC).", "r²SCAN single point in our DFT code (148 atoms): 717 s on 16 vCPUs (AMD EPYC)."]}